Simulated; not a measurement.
{"host": "amorphous Ni₅₀Ta₅₀", "what": "The cells of an amorphous conductor, as hosts for diffusing guests.", "lab_check": "Only four hosts' densities were compared with measured ones, and with no pass mark. The main method's was 3% under that of Ta–Si–N (from Pokela et al.'s atomic density, 1991), 7% over that of Ni–P (Ogi et al., 2002), 0.2% under that of CuZr (as quoted in arXiv:2508.11989), and 3% under that of Pd₄Si (as quoted by Rodríguez et al., 2022).", "method": "Plane-wave PAW r²SCAN, with a Gaussian smearing of 0.1 eV. The lattices and values are on a shifted 2×2×2 mesh, and the atoms were last relaxed at the one k-point (¼, ¼, ¼). PBEsol's and RPBE's densities only scale those cells to the same pressure. The states at the Fermi level are a mean over 0.5 eV, of both spins. Neighbours lie within 0.45 Å of the sum of the two covalent radii.", "cells": "3 periodic cells with no surface, chosen from four or five for a low energy and no strong Bragg peak, though so small a cell can be partly ordered or demixed. Learned potentials quenched them from the melt (NEP89, under 1 GPa, at about 2 and 8 K/ps). The learned PET-MAD-S 1.6 annealed each briefly and kept whichever of 450 or more local disturbances, swaps of unlike atoms among them, lowered it, and r²SCAN relaxed it to about zero stress. Such a glass can still settle further, and a deposited film can be more porous, less pure or crystalline.", "atoms_in_a_cell": {"Ni": 50, "Ta": 50}, "in_r²SCAN_without_spin": {"density_g_cm3": 13.91, "one_cell's_rough_bulk_modulus_GPa": 230, "states_at_the_Fermi_level_per_eV_and_atom": 0.83, "mean_Bader_charges_e": {"Ni": -0.81, "Ta": 0.81}}, "density_g_cm3": {"r²SCAN": 13.91, "PBEsol": 14.09, "RPBE": 13.31}, "neighbours_in_r²SCAN": {"Ni around Ni": {"count": 4.03, "mean_Å": 2.53}, "Ta around Ni": {"count": 6.94, "mean_Å": 2.71}, "Ni around Ta": {"count": 6.94, "mean_Å": 2.71}, "Ta around Ta": {"count": 7.79, "mean_Å": 3.1}}, "cells_in_r²SCAN_Å": [{"lattice": [[11.418, 0.157, 0.08], [0.155, 11.476, -0.122], [0.077, -0.126, 10.935]], "atoms": "Ni 6.18 7.94 0.95; Ni 1.87 3.34 0.09; Ni 7.04 9.37 9.68; Ni 9.86 5.87 8.52; Ni 8.64 6.70 1.54; Ni 5.60 7.81 3.45; Ni 3.21 8.79 4.40; Ni 5.22 1.68 10.46; Ni 6.60 0.16 8.94; Ni 11.04 9.33 10.52; Ni 10.94 5.43 6.14; Ni 2.88 8.06 10.11; Ni 4.58 1.81 1.95; Ni 3.52 1.57 4.34; Ni 6.01 9.92 2.13; Ni 11.36 4.07 1.43; Ni 1.75 7.07 3.19; Ni 8.61 0.32 5.51; Ni 10.52 10.93 1.61; Ni 1.98 11.31 4.38; Ni 7.72 7.95 5.46; Ni 5.74 0.55 3.62; Ni 1.99 0.22 6.88; Ni 7.87 8.49 3.00; Ni 9.25 8.28 9.15; Ni 0.99 0.48 2.38; Ni 10.86 0.23 4.47; Ni 11.05 6.36 2.27; Ni 8.25 1.52 7.63; Ni 7.67 4.27 4.11; Ni 10.27 8.52 2.25; Ni 1.05 7.71 0.85; Ni 5.91 2.56 8.35; Ni 7.55 2.00 4.33; Ni 3.32 6.44 8.14; Ni 5.70 9.94 7.41; Ni 2.62 3.96 4.66; Ni 10.67 9.83 8.05; Ni 4.01 5.13 6.18; Ni 7.70 1.95 10.06; Ni 8.45 5.52 6.41; Ni 11.24 7.56 4.46; Ni 10.10 2.10 9.33; Ni 4.25 4.19 1.50; Ni 6.79 3.50 6.26; Ni 9.02 1.42 0.90; Ni 9.41 4.49 2.68; Ni 5.18 7.89 8.98; Ni 1.89 5.76 9.96; Ni 10.88 3.42 7.43; Ta 1.36 10.78 9.01; Ta 6.31 5.88 5.14; Ta 4.09 0.52 8.45; Ta 11.41 1.62 0.36; Ta 3.61 3.71 9.35; Ta 3.86 5.99 3.76; Ta 7.32 7.53 7.76; Ta 1.75 10.10 0.61; Ta 5.19 3.34 4.00; Ta 3.19 9.13 7.78; Ta 8.22 10.22 7.26; Ta 6.18 0.98 6.29; Ta 2.09 2.63 2.55; Ta 4.09 10.82 5.56; Ta 0.97 2.12 5.36; Ta 1.82 6.96 5.87; Ta 0.88 9.56 6.06; Ta 9.11 6.49 4.05; Ta 2.06 5.44 1.43; Ta 4.58 9.94 10.45; Ta 9.37 3.12 5.57; Ta 0.90 9.48 3.09; Ta 3.69 8.25 1.83; Ta 5.70 5.26 8.07; Ta 6.49 0.15 0.65; Ta 8.30 3.94 8.46; Ta 11.50 4.33 9.76; Ta 10.35 2.19 3.08; Ta 4.52 6.20 10.69; Ta 9.35 11.19 9.75; Ta 8.99 4.12 0.31; Ta 10.56 0.63 7.12; Ta 3.74 11.02 2.49; Ta 8.49 9.19 0.65; Ta 9.65 9.60 4.59; Ta 3.79 2.61 6.62; Ta 2.87 1.12 0.09; Ta 6.23 3.93 10.58; Ta 0.82 7.66 8.56; Ta 8.35 11.37 2.77; Ta 1.49 2.03 8.47; Ta 1.69 4.57 7.23; Ta 10.09 7.66 6.72; Ta 10.48 6.76 10.80; Ta 4.79 7.73 6.23; Ta 7.49 6.36 10.20; Ta 7.14 2.65 2.03; Ta 6.57 9.91 4.69; Ta 0.31 4.59 3.89; Ta 6.44 5.61 2.08"}, {"lattice": [[11.361, -0.068, 0.004], [-0.064, 11.093, -0.014], [0.004, -0.014, 11.335]], "atoms": "Ni 1.37 8.30 1.38; Ni 3.54 5.26 2.43; Ni 7.13 7.40 6.29; Ni 10.96 4.63 1.59; Ni 3.66 10.88 6.71; Ni 1.64 2.54 9.79; Ni 4.95 4.48 0.55; Ni 0.33 1.17 2.77; Ni 5.92 0.31 7.96; Ni 4.83 5.34 9.30; Ni 8.35 7.49 10.06; Ni 0.60 6.32 0.17; Ni 6.91 10.47 1.34; Ni 11.28 4.10 10.43; Ni 3.14 6.11 4.66; Ni 3.67 9.83 4.49; Ni 8.26 9.80 3.53; Ni 3.21 7.51 9.03; Ni 7.30 3.35 7.02; Ni 5.25 8.80 1.06; Ni 7.48 5.26 5.31; Ni 9.56 0.81 4.38; Ni 1.53 8.29 4.08; Ni 9.14 3.88 0.37; Ni 9.18 7.31 7.51; Ni 10.00 0.07 10.58; Ni 5.03 7.44 5.09; Ni 4.52 9.54 8.60; Ni 9.53 2.32 6.98; Ni 10.85 1.79 8.94; Ni 5.13 7.34 7.63; Ni 2.83 5.74 7.23; Ni 1.58 10.37 5.64; Ni 0.77 7.04 7.94; Ni 8.72 3.16 4.84; Ni 5.18 0.71 4.54; Ni 8.10 9.81 10.65; Ni 3.77 3.14 10.47; Ni 5.46 5.41 3.76; Ni 9.49 6.26 0.61; Ni 5.40 1.87 0.40; Ni 5.83 6.45 1.60; Ni 6.84 3.52 1.79; Ni 0.47 10.55 1.04; Ni 2.19 10.21 2.59; Ni 3.40 3.48 8.14; Ni 5.91 9.67 3.51; Ni 1.14 8.18 10.15; Ni 10.51 4.80 3.97; Ni 9.31 6.88 5.10; Ta 9.44 10.89 1.71; Ta 4.78 2.06 6.65; Ta 0.52 3.99 7.82; Ta 4.31 2.85 2.52; Ta 2.13 5.35 9.58; Ta 10.15 7.66 2.91; Ta 6.06 2.96 9.29; Ta 8.30 5.30 2.74; Ta 2.97 8.09 6.29; Ta 1.29 3.41 3.01; Ta 0.07 2.57 5.24; Ta 7.30 5.74 8.28; Ta 2.48 1.28 0.92; Ta 1.85 9.61 8.13; Ta 3.84 7.98 2.85; Ta 1.32 6.26 2.65; Ta 5.55 7.66 10.18; Ta 5.15 5.09 6.49; Ta 0.97 0.05 9.96; Ta 10.28 6.06 9.41; Ta 9.60 4.87 6.58; Ta 8.33 0.61 8.69; Ta 7.10 7.53 3.81; Ta 1.85 1.50 7.27; Ta 7.22 8.94 8.40; Ta 7.91 1.71 0.09; Ta 4.46 11.02 2.07; Ta 2.80 3.72 5.48; Ta 7.23 5.21 11.04; Ta 3.65 0.87 9.28; Ta 10.79 0.07 6.86; Ta 5.74 9.66 6.07; Ta 2.04 4.11 0.62; Ta 10.47 8.54 0.14; Ta 0.82 5.76 5.53; Ta 7.76 8.03 1.14; Ta 11.24 8.32 6.10; Ta 3.07 9.57 11.11; Ta 7.59 0.94 5.90; Ta 5.83 10.80 10.44; Ta 3.36 6.70 0.35; Ta 9.55 2.68 2.60; Ta 7.15 1.15 2.95; Ta 2.70 1.13 4.24; Ta 11.18 10.14 3.94; Ta 11.10 2.02 0.37; Ta 6.25 3.25 4.55; Ta 8.74 9.47 5.91; Ta 8.93 3.49 9.19; Ta 10.24 9.17 8.73"}, {"lattice": [[11.359, 0.163, 0.038], [0.163, 11.099, -0.054], [0.038, -0.055, 11.358]], "atoms": "Ni 2.84 3.31 11.06; Ni 8.72 1.47 2.04; Ni 8.09 8.68 3.38; Ni 4.73 0.64 3.85; Ni 0.14 6.22 9.36; Ni 6.61 3.35 10.26; Ni 4.02 5.52 3.92; Ni 10.18 8.64 2.10; Ni 3.85 2.11 5.67; Ni 11.06 6.67 6.89; Ni 0.43 10.29 9.98; Ni 6.44 4.84 2.65; Ni 6.84 0.67 8.56; Ni 4.44 0.08 8.48; Ni 2.29 3.84 4.49; Ni 4.37 7.12 5.75; Ni 7.46 0.99 11.12; Ni 10.41 3.21 2.02; Ni 0.97 7.63 1.50; Ni 7.42 9.48 7.55; Ni 1.28 2.04 5.94; Ni 4.19 7.22 10.02; Ni 8.04 8.10 10.80; Ni 1.66 4.10 9.08; Ni 2.26 10.37 8.38; Ni 3.23 7.66 3.00; Ni 6.04 9.84 2.93; Ni 1.72 5.75 2.79; Ni 6.93 7.05 6.68; Ni 6.32 8.95 5.30; Ni 6.23 2.25 4.99; Ni 0.70 1.37 1.78; Ni 1.77 8.20 10.07; Ni 10.60 10.88 2.14; Ni 7.81 6.42 4.27; Ni 10.09 10.01 4.42; Ni 9.11 5.00 3.03; Ni 0.15 8.37 5.59; Ni 5.14 3.53 0.84; Ni 5.02 6.09 7.87; Ni 6.52 7.51 9.05; Ni 10.24 2.87 6.22; Ni 3.71 9.99 2.16; Ni 5.64 10.86 0.77; Ni 3.30 11.07 6.35; Ni 3.08 8.06 0.69; Ni 7.88 3.38 6.66; Ni 9.99 10.07 6.96; Ni 2.42 8.66 6.53; Ni 9.28 5.86 10.64; Ta 1.75 3.57 1.83; Ta 4.28 4.52 9.59; Ta 10.06 4.52 8.45; Ta 1.12 9.24 3.49; Ta 4.76 8.73 7.64; Ta 3.69 9.93 10.54; Ta 8.99 7.42 8.51; Ta 4.90 1.61 10.38; Ta 8.32 3.02 4.06; Ta 11.18 1.54 8.36; Ta 1.92 5.87 11.08; Ta 0.85 10.73 5.98; Ta 5.57 8.33 0.83; Ta 10.60 1.35 4.11; Ta 3.45 1.26 1.37; Ta 8.32 3.76 0.74; Ta 11.30 4.15 4.15; Ta 9.22 10.41 9.34; Ta 3.59 4.47 6.53; Ta 6.35 1.71 2.06; Ta 2.20 0.97 3.82; Ta 10.52 7.00 3.84; Ta 6.46 9.87 9.97; Ta 8.17 6.86 1.63; Ta 7.28 5.01 8.40; Ta 4.16 5.69 1.32; Ta 5.72 0.11 6.27; Ta 10.19 1.05 11.37; Ta 1.73 1.20 10.50; Ta 5.61 2.69 7.64; Ta 2.50 6.65 8.16; Ta 11.24 3.63 10.80; Ta 8.56 0.98 6.59; Ta 1.91 6.56 5.12; Ta 2.83 2.02 8.12; Ta 1.34 10.14 0.87; Ta 0.92 4.34 6.86; Ta 10.56 8.24 11.04; Ta 4.40 3.18 3.43; Ta 5.73 7.31 3.43; Ta 8.30 10.14 1.14; Ta 8.61 2.36 9.25; Ta 6.51 5.81 11.04; Ta 6.13 4.96 5.47; Ta 7.90 11.14 4.00; Ta 10.81 5.71 1.33; Ta 9.19 5.37 6.01; Ta 3.87 9.45 4.61; Ta 8.82 8.34 5.74; Ta 0.25 8.66 8.17"}], "run_times": ["r²SCAN relaxations of a host's cell, and its pressures in PBEsol and RPBE, in the DFT code, 3 runs (100 atoms): 797 to 839 s each on 16 vCPUs (AMD EPYC).", "r²SCAN relaxations of a host's cell, and its pressures in PBEsol and RPBE, in the DFT code (100 atoms): 55 s on one H200.", "a search for open vacancies on the learned potential PET-MAD-S 1.6, 3 runs (100 atoms): 2,808 to 3,200 s each on 16 vCPUs (AMD EPYC).", "a search for paths on the learned potential PET-MAD-S 1.6, 3 runs (99 atoms): 2,265 to 2,352 s each on 4 vCPUs (AMD EPYC).", "r²SCAN relaxations and elastic bands in the DFT code, for a hop into a vacancy, 4 runs (99 atoms): 31 to 48 s each on one H100.", "r²SCAN relaxations and elastic bands in the DFT code, for a hop into a vacancy, 8 runs (99 atoms): 27 to 68 s each on one H200.", "searches for lower electronic states, and single points in r²SCAN, PBEsol and RPBE, in the DFT code (100 atoms): 60 s on one H100.", "searches for lower electronic states, and single points in r²SCAN, PBEsol and RPBE, in the DFT code, 2 runs (100 atoms): 58 to 72 s each on one H200.", "r²SCAN relaxations at two volumes in the DFT code (100 atoms): 16 s on one H100."]}